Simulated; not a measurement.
{"material": "amorphous Hf₄₇Si₃₁Zr₂₂ oxynitride with 33% N", "nominal_atomic_percent": {"Hf": 17.3, "N": 20.85, "O": 42.34, "Si": 11.41, "Zr": 8.1}, "how_its_cells_were_made": "The learned potential PET-MAD-S 1.6 cooled 6 melts of about 99 atoms (starting temperature 4200 to 4400 K) at 93 to 97 K/ps, with its pressure corrected to DFT's, to 45% of their starting temperature, and then to 300 K in a few ps. VASP, in r²SCAN+rVV10 without spin, then relaxed each glass's atoms and volume at 0 K. Springs kept the hot anions from pairing. So fast a quench leaves more disorder than a real glass has, and the composition may really crystallise or unmix.", "cell": "Number 5 of 6. One cell's values scatter about the glass's.", "atoms_in_the_cell": {"Hf": 18, "N": 22, "O": 43, "Si": 12, "Zr": 8}, "structure": {"method": "A learned potential's quench, last relaxed in r²SCAN+rVV10 by our DFT code.", "cubic_cell_side_angstrom": 10.759, "positions_angstrom": {"Hf": [[6.87, 6.1, 3.79], [4.12, 10.2, 3.59], [1.56, 1.46, 2.75], [2.53, 9.93, 0.45], [9.4, 3.81, 3.86], [2.76, 2.39, 10.76], [6.49, 6.0, 8.19], [9.0, 3.44, 9.21], [4.87, 2.39, 7.7], [6.34, 1.49, 2.23], [4.11, 3.51, 3.11], [10.22, 5.35, 6.9], [0.51, 8.66, 8.04], [5.46, 10.3, 9.87], [9.73, 6.41, 1.6], [6.76, 9.08, 2.35], [5.88, 8.6, 6.33], [4.27, 6.71, 0.69]], "N": [[7.46, 10.15, 6.92], [10.68, 3.9, 8.29], [5.91, 2.51, 3.89], [5.31, 6.42, 9.76], [6.66, 1.86, 6.35], [6.07, 9.7, 4.34], [4.85, 6.75, 7.03], [7.14, 7.82, 8.01], [1.41, 0.93, 0.73], [6.99, 3.98, 10.42], [8.08, 5.13, 2.37], [10.73, 7.79, 2.85], [6.23, 1.16, 8.87], [5.3, 7.44, 2.56], [0.99, 8.62, 4.92], [2.45, 9.5, 2.55], [4.92, 5.25, 4.07], [3.13, 7.01, 4.79], [7.84, 0.12, 2.65], [2.9, 3.53, 4.75], [9.29, 9.44, 9.01], [1.29, 9.41, 9.73]], "O": [[8.89, 1.63, 7.82], [4.73, 4.76, 1.14], [2.33, 8.12, 7.23], [9.41, 4.44, 0.24], [2.87, 6.2, 2.39], [7.2, 7.37, 5.32], [3.66, 1.46, 6.47], [3.79, 0.57, 10.31], [1.27, 2.45, 6.8], [2.69, 6.69, 10.05], [4.88, 9.4, 8.17], [8.0, 2.6, 1.75], [0.12, 10.6, 2.96], [0.05, 5.01, 2.94], [5.01, 2.42, 1.04], [5.42, 4.0, 6.5], [8.12, 7.75, 3.02], [9.36, 10.2, 5.16], [1.4, 1.16, 4.86], [10.18, 3.69, 5.66], [3.72, 9.44, 5.48], [9.77, 6.19, 4.97], [8.9, 1.89, 4.64], [0.53, 6.24, 0.47], [7.53, 4.38, 4.94], [9.76, 10.05, 0.6], [4.18, 8.72, 10.68], [5.23, 10.47, 1.82], [3.59, 1.31, 3.34], [4.45, 3.28, 9.56], [9.55, 1.76, 10.45], [7.14, 9.56, 0.15], [10.56, 2.44, 2.74], [1.37, 5.66, 6.04], [2.49, 3.11, 1.85], [0.5, 6.52, 8.58], [8.74, 7.56, 0.29], [9.57, 8.07, 6.86], [1.83, 4.27, 9.83], [8.32, 4.94, 7.89], [1.67, 1.92, 9.1], [0.29, 10.67, 7.46], [2.98, 3.93, 7.59]], "Si": [[6.44, 3.23, 5.36], [8.36, 8.88, 7.72], [2.51, 8.37, 5.62], [8.72, 9.08, 10.56], [2.44, 2.19, 5.68], [7.37, 0.97, 7.63], [0.91, 9.18, 3.24], [8.02, 4.11, 1.02], [1.28, 5.85, 9.9], [5.4, 3.73, 0.05], [4.07, 6.61, 3.45], [1.52, 3.36, 8.26]], "Zr": [[7.55, 0.34, 4.87], [3.92, 7.67, 8.65], [9.5, 0.97, 1.72], [1.1, 6.3, 4.03], [10.37, 1.35, 6.06], [0.09, 0.42, 9.58], [3.54, 5.19, 5.99], [9.39, 8.17, 4.69]]}}, "density": {"method": "The volume that VASP's r²SCAN+rVV10 gave after the learned potential's quench.", "known_error": "It was 4% from the measured density (root mean square) in 45 oxide glasses and dense films.", "g_per_cm3": 7.03}, "thermal_conductivity": {"method": "Calculated by the harmonic theory of Allen and Feldman, in r²SCAN+rVV10 without spin, by our plane-wave PAW DFT code. That relaxed the cell's atoms again at its volume, to 0.003 eV/Å, and found its force constants by perturbation theory, at 500 eV and Γ. They were interpolated to 4×4×4 wavevectors, with the long-ranged forces of the Born charges. A mode's diffusivity sums its couplings to the others by the heat flux, and we gave that sum's delta function a Gaussian's standard deviation of 1.3 meV, which is four spacings of the lower half of the modes. The modes have Bose–Einstein statistics, and the structure is frozen at every temperature. Anharmonicity, the long free paths of sound waves, any electrons' heat and a film's interfaces are left out.", "known_error": "It usually reads low, and it failed its check on films. For about 55 bulk oxide glasses at room temperature, it gave a median 0.8 of the measured value, and 0.65 to 1.1 for eight in ten. About a quarter of those were measured as diffusivities, which we multiplied by our own heat capacities. For 19 oxide and nitride films the median was 0.8 too, but that range was 0.5 to 1.6, and it predicted the changes between one laboratory's films no better than assuming none. In–Zn and In–Ga–Zn oxides read 0.45 to 0.75, and no oxide of Hf or Zr could be checked. Other temperatures are nearly unchecked, and the cold values can be much lower still, as Si₃N₄'s was at 100 K.", "at_300_k_w_per_m_k": 0.762, "along_x_y_and_z_at_300_k_w_per_m_k": [0.771, 0.739, 0.775], "by_temperature_w_per_m_k": {"100 K": 0.354, "150 K": 0.5, "200 K": 0.613, "250 K": 0.699, "300 K": 0.762, "400 K": 0.844, "500 K": 0.891, "600 K": 0.921}}, "dielectric_response": {"method": "Perturbation theory in r²SCAN+rVV10 by our DFT code, on a shifted 2×2×2 mesh, with the ions' part from the harmonic modes at Γ. One soft mode can dominate that part in a cell.", "known_error": "These weren't themselves checked against measurements. In 356 oxide cells both constants were a median 2% above those of a method in VASP, whose static constant erred by about 25% against measured oxides. That one was 1.6 to 1.8 times too high for five of nine films with much La or Zr, and only 0.4 to 0.6 of the four highest measured constants, those of Nb₂O₅, SrTa₂O₆, LaLuO₃ and a bismuth borate.", "electronic_dielectric_constant": 4.88, "static_dielectric_constant": 20.3, "mean_born_charges_e": {"Hf": 4.89, "N": -2.9, "O": -2.46, "Si": 3.53, "Zr": 4.9}}, "run_times": ["r²SCAN+rVV10 relaxation, perturbation theory with a field and Allen–Feldman sums in our DFT code (103 atoms): 759 s on 16 vCPUs (AMD EPYC)."]}